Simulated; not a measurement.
{"formula": "C7H3AgN2O2S", "space_group": "P2_1/c", "property": "band gap", "method": {"name": "HSE06, without phonons or spin–orbit coupling, but for the values that name the coupling", "program": "dft", "known_error": "In our tests on 80 compounds of Cu or Ag, HSE06 missed the measured gap by 0.35 eV on average, and was usually too narrow."}, "notes": ["Coordinates of k are in the reciprocal axes of the conventional cell."], "values": {"band_gap_eV": 2.99, "gap_type": "indirect", "valence_top_at": "zone-boundary point k = (0.5, 0, 0)", "conduction_bottom_at": "Γ", "least_direct_gap_eV": 3.03, "least_direct_gap_at": "Γ", "band_gap_with_spin_orbit_eV": 2.98}, "structure": {"cell": {"a": 5.607, "b": 14.731, "c": 8.632, "beta": 96.2}, "sites": [["Ag", "4e", 0.2255, 0.0451, 0.0537], ["C", "4e", 0.1556, 0.5988, 0.2718], ["C", "4e", 0.3126, 0.2173, 0.4971], ["C", "4e", 0.3211, 0.125, 0.4732], ["C", "4e", 0.3386, 0.6398, 0.1799], ["C", "4e", 0.3476, 0.7338, 0.1574], ["C", "4e", 0.4779, 0.2282, 0.929], ["C", "4e", 0.5086, 0.5874, 0.1162], ["O", "4e", 0.0258, 0.6539, 0.3374], ["O", "4e", 0.1422, 0.5137, 0.2797], ["N", "4e", 0.3428, 0.6009, 0.6341], ["N", "4e", 0.4899, 0.1357, 0.9375], ["H", "4e", 0.1833, 0.2487, 0.5649], ["H", "4e", 0.196, 0.0808, 0.5242], ["H", "4e", 0.5046, 0.5149, 0.1368], ["S", "4e", 0.1793, 0.6801, 0.7201]], "relaxed_in": "r²SCAN+rVV10", "starting_structure": "a measured one from the Crystallography Open Database"}, "ground_state": {"method": "r²SCAN+rVV10", "program": "dft", "energy_above_hull_meV_per_atom": 300, "band_gap_eV": 1.83, "magnetic_order": "none"}, "notes_on_the_results": {"notes": ["The gap with spin–orbit coupling is HSE06's, less the 0.01 eV that the coupling takes from the gap in r²SCAN on this structure."]}, "run_times": {"this_property": ["HSE06 single point with band energies (64 atoms, 12 k-points, bands at 7 k-points): 44 s on 32 vCPUs (AMD EPYC).", "r²SCAN single point, 2 runs (64 atoms): 10 s (12 k-points) and 21 s (56 k-points) on 16 vCPUs (AMD EPYC).", "r²SCAN single point with band energies, 3 runs (64 atoms, 12 k-points): from 10 s (bands at 10 k-points) to 29 s (bands at 47 k-points) on 16 vCPUs (AMD EPYC), summing to 61 s.", "r²SCAN+SOC single point with band energies (64 atoms, 12 k-points, with a search for the band edges over many further k-points): 35 s on 16 vCPUs (AMD EPYC).", "Together these used 57 vCPU-minutes.", "Of these, the runs added for a study of the band edges with spin–orbit coupling (methods run: r²SCAN, r²SCAN+SOC) used 34 vCPU-minutes.", "A calculation may also rest on runs that weren't added for it."]}}